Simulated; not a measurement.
{"formula": "Li2SO4·H2O", "space_group": "P2_1", "property": "relaxed structure and ground state", "method": {"name": "vdW-DF3-opt2", "program": "VASP 6.6.1", "in_general": "The crystal is relaxed with density functional theory in VASP, a plane-wave PAW code, using vdW-DF3-opt2, a nonlocal van der Waals functional, with spin. DFT starts from a learned potential's guess (PET-MAD or PET-OMat) where that lies near the starting structure, and from the starting structure too where the guess goes far. A few collinear magnetic orders are tried wherever a moment survives, and the relaxation keeps the starting symmetry unless such an order lowers it. All this is at 0 K, for perfectly ordered crystals, without zero-point energy, spin–orbit coupling or a Hubbard U. VASP gives the energies, forces and stresses, and our own optimiser moves the atoms and the cell, with the stress corrected for the finite cutoff."}, "values": {"volume_Å3_per_atom": 10.19, "density_g_per_cm3": 2.08, "formation_energy_eV_per_atom": -1.731, "band_gap_eV": 5.7, "least_direct_gap_eV": 5.7, "magnetic_order": "none"}, "structure": {"cell": {"a": 5.452, "b": 4.807, "c": 8.136, "beta": 107.02}, "sites": [["Li", "2a", 0.0586, 0, 0.3953], ["Li", "2a", 0.1964, 0.508, 0.0081], ["H", "2a", 0.4731, 0.901, 0.3146], ["H", "2a", 0.4952, 0.6462, 0.5457], ["S", "2a", 0.2112, 0.0094, 0.7923], ["O", "2a", 0.0583, 0.12, 0.6212], ["O", "2a", 0.1081, 0.1283, 0.9286], ["O", "2a", 0.1832, 0.6998, 0.791], ["O", "2a", 0.4145, 0.9705, 0.4106], ["O", "2a", 0.4839, 0.0903, 0.825]], "relaxed_in": "vdW-DF3-opt2", "starting_structure": "a measured one from the Crystallography Open Database", "before_relaxation": {"space_group": "P2_1", "cell": {"a": 5.454, "b": 4.857, "c": 8.173, "beta": 107.37}, "sites": [["Li", "2a", 0.0609, 0, 0.3943], ["Li", "2a", 0.1967, 0.5103, 0.0062], ["H", "2a", 0.4673, 0.9042, 0.3082], ["H", "2a", 0.4955, 0.643, 0.5634], ["S", "2a", 0.2076, 0.0134, 0.7922], ["O", "2a", 0.0662, 0.1273, 0.6217], ["O", "2a", 0.1003, 0.1364, 0.9217], ["O", "2a", 0.169, 0.7148, 0.7896], ["O", "2a", 0.4127, 0.9854, 0.397], ["O", "2a", 0.478, 0.0844, 0.8297]]}}, "measured": ["Measured at an unlisted temperature: a = 5.454 Å, b = 4.857 Å, c = 8.173 Å and β = 107.37° (Smith et al., The Journal of Chemical Physics, 1968; COD 1008190). The relaxed volume is 1.3% smaller. In the measured cell, the relaxed fractional coordinates put every atom within 0.15 Å of its measured place."], "notes_on_the_results": {"notes": ["Relaxed Li₂SO₄·H₂O: space group P2_1, 20 atoms in the primitive cell, 10.19 Å³ per atom, 2.08 g/cm³", "Neighbours: Li1 and Li2 have 4 O at 1.91 to 1.98 Å [LiO₄ tetrahedron, angles 101 to 122°]. H1 and H2 have 1 O at 0.98 to 0.99 Å, and face 1 O at 1.88 to 1.93 Å (O–H···O 148 to 157°). S has 4 O (1 at 1.48, 1 at 1.49 and 2 at 1.50 Å). O1, O2 and O3 have 1 S at 1.49 to 1.50 Å and 2 Li at 1.93 to 1.98 Å. O4 has 2 H at 0.98 and 0.99 Å (109° apart) and 1 Li at 1.91 Å. O5 has 1 S at 1.48 Å and 1 Li at 1.91 Å. The shortest Li–Li distance is 3.12 Å.", "Formation energy: −1.731 eV per atom, from bcc Li (space group Im-3m), H₂ molecules, orthorhombic S₈ (space group Fddd) and O₂ molecules.", "Magnetism: no moments survive from a start with parallel spins.", "Band gap (vdW-DF3-opt2): 5.70 eV, direct, at Γ. The valence bands are as high at a point near k = (0, 0.43, 0), to within 0.01 eV. Here k is in the reciprocal axes of the conventional cell."]}, "run_times": {"this_calculation": ["VASP, vdW-DF3-opt2 single point, 2 runs (20 atoms): 40 s (24 k-points, spin-polarised, light settings) and 57 s (90 k-points) on 32 vCPUs (AMD EPYC).", "The learned potential PET-OMat, finite-difference Hessian to precondition DFT's relaxation (20 atoms): 8 s on 4 vCPUs (AMD EPYC).", "VASP, vdW-DF3-opt2 relaxation (20 atoms, 24 k-points, 5 steps): 2.0 min on 32 vCPUs (Intel Xeon).", "VASP, vdW-DF3-opt2 single point with band energies (20 atoms, 48 k-points, bands at 128 k-points): 2.1 min on 32 vCPUs (AMD EPYC).", "Together these used 3.1 vCPU-hours."]}}